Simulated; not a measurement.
{"formula": "Cs2LiIrCl6", "space_group": "P-3m1", "property": "Bader charges", "method": {"name": "r²SCAN+rVV10, with Bader's analysis of the density", "program": "our DFT code", "known_error": "In our tests on over 100 crystals, our DFT code's and VASP's mean charges of an element differed by 0.01 e in the median, and by about 0.3 e at most, in perchlorates, where our DFT code's match a calculation with all the electrons."}, "notes": ["A Bader charge is not an oxidation state: in a salt it's usually smaller, and in an alloy it also counts how the atoms share the space.", "Our own script averages the atoms' charges, and gives any maximum of the density on a bond between two like atoms of a non-metal or metalloid to those atoms.", "The values leave out spin–orbit coupling.", "The remaining notes are on the crystal's structure and ground state.", "In our tests on compounds of Rh, Ir, Pd, Pt or Au with oxygen or a halogen, the gap in r²SCAN+rVV10 was typically 30 to 50% narrower than HSE06's, which may itself be too wide.", "With spin–orbit coupling a gap in r²SCAN+rVV10 is usually too narrow, so it needn't be nearer the real one than the gap without."], "values": {"mean_charges_e": {"Cs": 0.88, "Li": 0.91, "Ir": 1.01, "Cl": -0.61}, "mean_basin_volumes_Å3": {"Cs": 35.8, "Li": 3.4, "Ir": 14.8, "Cl": 28.5}}, "structure": {"cell": {"a": 7.107, "c": 5.963}, "sites": [["Cs", "2d", "1/3", "2/3", 0.247], ["Li", "1a", 0, 0, 0], ["Ir", "1b", 0, 0, 0.5], ["Cl", "6i", 0.1565, 0.8435, 0.7301]], "relaxed_in": "r²SCAN+rVV10", "starting_structure": "a calculated one, made by putting other elements into a structure from the Materials Project or the Crystallography Open Database and relaxing it with the learned potential PET-OMat"}, "ground_state": {"method": "r²SCAN+rVV10", "program": "our DFT code", "energy_above_hull_meV_per_atom": 0, "magnetic_order": "none"}, "run_times": {"this_property": ["Our DFT code, r²SCAN+rVV10 single point with Bader charges (10 atoms, 189 k-points): 24 s on 4 vCPUs (Intel Xeon)."]}}